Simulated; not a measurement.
{"formula": "GdAg2", "space_group": "I4/mmm", "property": "relaxed structure and ground state", "method": {"name": "revPBE", "program": "dft", "in_general": "The crystal is relaxed with density functional theory in a plane-wave PAW code, using revPBE, a GGA functional, with spin. DFT starts from a learned potential's guess (PET-MAD or PET-OMat) where that lies near the starting structure, and from the starting structure too where the guess goes far. A few collinear magnetic orders are tried wherever a moment survives, and the relaxation keeps the starting symmetry unless such an order lowers it. All this is at 0 K, for perfectly ordered crystals, without zero-point energy, spin–orbit coupling, a Hubbard U or long-range dispersion forces."}, "values": {"volume_Å3_per_atom": 23.07, "density_g_per_cm3": 8.95, "formation_energy_eV_per_atom": -0.289, "band_gap_eV": 0.0, "magnetic_order": "antiferromagnetic", "net_spin_moment_μB_per_formula_unit": 0.0, "largest_atomic_spin_moment_μB": 7.0}, "structure": {"cell": {"a": 3.816, "c": 9.506}, "sites": [["Gd", "2a", 0, 0, 0], ["Ag", "4e", 0, 0, 0.3286]], "relaxed_in": "revPBE", "starting_structure": "a measured one from the Crystallography Open Database", "before_relaxation": {"space_group": "I4/mmm", "cell": {"a": 3.743, "c": 9.352}, "sites": [["Gd", "2a", 0, 0, 0], ["Ag", "4e", 0, 0, 0.327]]}}, "measured": ["Measured at an unlisted temperature: a = 3.743 Å and c = 9.352 Å (Gignoux et al., Journal of Magnetism and Magnetic Materials, 1991; COD 1509804). The relaxed volume is 5.7% larger. In the measured cell, the relaxed fractional coordinates put every atom within 0.02 Å of its measured place."], "notes_on_the_results": {"notes": ["Relaxed GdAg₂: space group I4/mmm, 3 atoms in the primitive cell, 23.07 Å³ per atom, 8.95 g/cm³", "Neighbours: Gd has 10 Ag (2 at 3.12 and 8 at 3.15 Å) and 4 Gd at 3.82 Å. Ag has 5 Ag (4 at 3.08 and 1 at 3.26 Å) and 5 Gd (1 at 3.12 and 4 at 3.15 Å).", "Formation energy: −0.289 eV per atom, from ferromagnetic hcp Gd (space group P6_3/mmc) and fcc Ag (space group Fm-3m).", "Magnetism: antiferromagnetic, with no net moment. Spins are opposed in all of the Gd–Gd pairs at 3.82 Å and in none at 5.40 Å. The spins form alternating (110) layers, 2.7 Å apart. The moments within atomic spheres, whose radii are about 0.4 of each atom's shortest bond and so grow with it, are Gd ±7.00 μB.", "This is the lowest state found from four collinear starts. On the structure relaxed from parallel spins, rougher runs with fewer k-points give the states these energies in meV per Gd, by the share of Gd–Gd pairs that are opposed: this order (all at 3.82 Å and half at 5.47 Å), −10.0; half at 3.82 Å and half at 5.47 Å, −4.9; none at 3.82 Å and all at 5.47 Å, −0.9; parallel, 0. With the full k-points, and relaxed only where that promised a gain, this state lies 10.2 meV per Gd below parallel spins. This order promised next to none, so its structure is the one to which the parallel start relaxed.", "Band gap (revPBE): none, so it is a metal. The density of states at the Fermi level, averaged over about 0.1 eV, is 0.54 per eV per atom."]}, "run_times": {"this_calculation": ["revPBE single point, 6 runs (spin-polarised): from 3 s (3 atoms, 147 k-points) to 14 s (6 atoms, 256 k-points, light settings) on 4 vCPUs (AMD EPYC), summing to 39 s.", "revPBE single point (6 atoms, 1,600 k-points, spin-polarised): 11 s on 16 vCPUs (AMD EPYC).", "revPBE relaxation (3 atoms, 576 k-points, spin-polarised, 5 steps): 6 s on 4 vCPUs (AMD EPYC).", "revPBE relaxation, 2 runs (3 atoms, spin-polarised): 9 s (3,200 k-points, 7 steps) and 12 s (3,087 k-points, 6 steps) on 16 vCPUs.", "revPBE single point with band energies (6 atoms, 1,600 k-points, bands at 266 k-points, spin-polarised): 28 s on 16 vCPUs (Intel Xeon).", "Together these used 19 vCPU-minutes."]}}